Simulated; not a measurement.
{"formula": "Dy3TaO7", "space_group": "C222_1", "property": "large polarons", "method": {"name": "r²SCAN, by Fröhlich's model and Feynman's solution of it, from the band masses, the Born charges and the vibrations at Γ", "program": "our DFT code", "known_error": "In our tests on six simple semiconductors and halides, the electrons' coupling lay within 20% of the value that follows from measurements in five (listed by Devreese, arXiv:cond-mat/0004497) and was half of it in CuCl (whose measured phonon we took from memory), and holes, edges of d or f bands and compounds of Pb, Bi or Po weren't tested; none of those tests used our PAW files with 4f in the core."}, "notes": ["Spin–orbit coupling is left out. Where an edge is made of the levels of Ta, other than s levels, it can change that carrier's mass severalfold, and the other values change with the mass.", "With 4f held in the core, the band edges are those of the other electrons, and the real crystal may have a 4f level between them.", "Masses are in electron masses, at the polar phonons' energy from each band edge, and α is the Fröhlich coupling. The model leaves out short-range forces, which can trap a carrier whatever its α.", "Here k is in the reciprocal vectors of the cell that is given.", "The remaining notes are on the crystal's structure and ground state.", "Dy is calculated as trivalent, with its 4f electrons held in the core, so their moment and levels are left out. Its PAW file is pslibrary's, regenerated with an added f projector that was set by agreement with VASP.", "The gap in r²SCAN is usually too narrow, but the 4f levels that are left out, above all Pr's and Tb's, can really lie inside a wide gap, and make the real one narrower still.", "The ground state's values with spin–orbit coupling are our DFT code's without it, plus the changes that VASP finds in r²SCAN, since our DFT code can't add it with our PAW files that hold 4f electrons in the core."], "caution": "Some of these results are doubtful; see the notes after them.", "values": {"electron_frohlich_coupling": 3.29, "electron_polaron_binding_meV": 244, "electron_polaron_mass_m_e": 3.8, "hole_frohlich_coupling": 3.85, "hole_polaron_binding_meV": 289, "hole_polaron_mass_m_e": 5.3, "mean_longitudinal_polar_phonon_meV": 71}, "structure": {"cell": {"a": 7.511, "b": 10.474, "c": 7.414}, "sites": [["Dy", "4a", 0.0349, 0, 0], ["Dy", "8c", 0.2322, 0.2681, 0.7589], ["Ta", "4a", 0.5019, 0, 0], ["O", "4b", 0, 0.1292, 0.25], ["O", "4b", 0, 0.5685, 0.25], ["O", "4b", 0, 0.861, 0.25], ["O", "8c", 0.1791, 0.3714, 0.0441], ["O", "8c", 0.2054, 0.3773, 0.4759]], "relaxed_in": "r²SCAN", "starting_structure": "a calculated one from the Materials Project"}, "ground_state": {"method": "r²SCAN", "program": "our DFT code", "energy_above_hull_meV_per_atom": 0, "magnetic_order_without_4f_moments": "none"}, "notes_on_the_results": {"notes": ["ε∞ is 4.23 and ε₀ is 22.0, and 1/ε∞ − 1/ε₀, as a mean over directions, is 0.191. The longitudinal polar modes that screen most lie between 53 and 92 meV.", "Electrons, at Γ: the conductivity mass is 1.7, and α uses ⟨√m⟩² = 1.5. Summed over the polar modes, α is 3.29, and with a mean phonon of 71 meV the length √(ħ/2mω) is 6.0 Å. The polaron is bound by 244 meV, and its mass is 3.8. With the band's anisotropy, the coupling adds to the polaron's mass, to first order, as α = 3.83 would in a round band. By direction and band, the masses run from about 0.72 to 3.2 or more, so one mass stands for them only roughly. So heavy a carrier, with so short a length, may really be a small polaron, which this model doesn't describe. The band is no ellipsoid, and by a rough estimate its warping could change the polaron's mass by a tenth to a fifth.", "Holes, at the zone-boundary point k = (0, 1, 0): the conductivity mass is 2.0, and α uses ⟨√m⟩² = 2.0. Summed over the polar modes, α is 3.85, and with a mean phonon of 71 meV the length √(ħ/2mω) is 5.1 Å. The polaron is bound by 289 meV, and its mass is 5.3. So heavy a carrier, with so short a length, may really be a small polaron, which this model doesn't describe.", "Each band within 0.12 eV of an edge is calculated out to 0.4 Å⁻¹ from it, and interpolated smoothly between the calculated directions. The conductivity mass is from the carriers' mean squared speed in those bands, by Boltzmann's weights. Their kT is set to two fifths of the phonons' energy, so that a parabolic band's current would be carried at that energy.", "For the coupling and the range of masses, a band is taken as a parabola in each direction, which understates α and the polaron's mass where it flattens further out. Where it doesn't reach the phonons' energy, the parabola is fitted where it comes nearest to that, and is rough. In the coupling, a split-off band counts by its Boltzmann factor at 300 K, or is left out if it's over 0.04 eV away and flat in some direction. A polaron's mass is the conductivity mass times the factor that Feynman's whole solution gives for the ellipsoid that best fits its band."]}, "run_times": {"this_property": ["Our DFT code, r²SCAN DFPT Γ-point phonons, permittivity and Born charges with their ground state (22 atoms, 36 k-points, 144-point k-mesh for the field's response in a reduced basis): 8.7 min on 16 vCPUs (AMD EPYC).", "Our DFT code, r²SCAN single point with band energies, 2 runs (22 atoms, 36 k-points, bands at 56 k-points): 15 to 17 s each on 16 vCPUs (AMD EPYC).", "Our DFT code, r²SCAN single point with band energies, 3 runs (22 atoms, 36 k-points): from 13 s to 18 s (both of those: bands at 10 k-points) on 4 vCPUs (AMD EPYC), summing to 48 s.", "Together these used 2.5 vCPU-hours."]}}